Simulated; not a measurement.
{"formula": "NbFeIrGa", "space_group": "F-43m", "property": "plasma frequency and Fermi velocity", "method": {"name": "r²SCAN", "program": "The DFT code and BoltzTraP2 26.3.1", "known_error": "In our tests on 28 metals, its plasma frequencies missed the measured ones by 13% in the median and were mostly too high, most of all in the magnets Fe and FeSn, at 1.7 and 2.6 times the measured."}, "notes": ["BoltzTraP2 interpolated the bands from 432 irreducible k-points. The sums over the Fermi surface are at 300 K, without spin–orbit coupling, averaged over magnetic domains. The plasma frequency is Drude's, unscreened. All electrons are taken to have one mean free path λ, which isn't calculated. Correlations that make electrons heavier are left out.", "These are the figures of the magnetic order that is given, and can change much with that order.", "The remaining notes are on the crystal's structure and ground state.", "r²SCAN puts the magnetic metals Cr, Fe and Co too low in energy beside many of their compounds, so one that has been made can seem unstable, most of all where that element is among its competing phases.", "r²SCAN can give a metal moments that are too large, or that the real one lacks, and can choose the wrong order."], "caution": "The crystal's structure or ground state is in some doubt; see the notes after the results.", "values": {"plasma_frequency_eV": 2.8, "rms_fermi_velocity_1e5_m_per_s": 3.68, "resistivity_times_mean_free_path_1e-16_ohm_m2": 24.3}, "structure": {"cell": {"a": 6.139}, "sites": [["Nb", "4a", 0, 0, 0], ["Fe", "4c", 0.25, 0.25, 0.25], ["Ir", "4d", 0.75, 0.75, 0.75], ["Ga", "4b", 0.5, 0.5, 0.5]], "relaxed_in": "r²SCAN", "starting_structure": "a calculated one from the Open Quantum Materials Database"}, "ground_state": {"method": "r²SCAN", "program": "dft", "energy_above_hull_meV_per_atom": 72, "magnetic_order": "antiferromagnetic"}, "notes_on_the_results": {"notes": ["On their own k-mesh, these sums have 0.32 states per eV and atom at the Fermi level.", "The remaining notes are on the crystal's structure and ground state.", "In its magnetic order, a distortion strains the crystal by up to 1.9%, which is averaged out in the structure that is given."]}, "run_times": {"this_property": ["r²SCAN single point with band energies, 5 runs (8 atoms, 720 k-points, spin-polarised): from 18 s (bands at 75 k-points) to 40 s (bands at 320 k-points) on 16 vCPUs (AMD EPYC), summing to 2.5 min.", "BoltzTraP2, band interpolation and Boltzmann transport, 3 runs (8 atoms, 12 bands): from 4 s (75 irreducible k-points) to 6 s (432 irreducible k-points) on 4 vCPUs (AMD EPYC), summing to 14 s.", "Together these used 41 vCPU-minutes."]}}